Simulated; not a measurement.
{"material": "amorphous SiO₂/largely crystalline HfO₂ with an oxide layer of 75% Gd and 25% Th", "family": "dipole layers between amorphous silica and largely crystalline hafnia", "design": {"dopant": "Gd", "codopant": "Th", "share": 25}, "added_cations_1e14_per_cm2": {"Gd": 5.44, "Th": 1.81}, "method": "Learned potentials made this structure. NEP89 quenched the two films, and PET-MAD relaxed them, and then, with every mass set to 25 u, melted the middle of the stack at 5000 K, held it at 3200 K for 4.5 ps, cooled it to 1400 K in 9 ps and then to 100 K, and relaxed it. r²SCAN in VASP at 420 eV (PAW, Γ point, dipole correction) then relaxed it for up to 12 steps, towards 0.12 eV/Å. Atoms tagged 0 stayed where the potentials put them, and those tagged 2 moved as one body. A threshold shift is the vacuum step of a blank, which is the same stack with a layer of HfO₂, less this stack's. The learned potential is poor for open 4f shells, so it melted Y in place of Gd, and only the DFT relaxation tells the two apart. There Gd is trivalent, with its 4f electrons held in the core, so their levels are left out of the gap. Our DFT code has no PAW file of Eu, Gd or Yb with 4f in the core, so VASP calculated these cells. The undoped ones are our DFT code's.", "check_against_measurements": "This method missed its check: for six elements, differences between mean shifts were 0.32 V off, where 0.25 was allowed and predicting no change gives 0.44. That supports a large change's direction, and not its size. The other quantities are unchecked. Measured with Gd alone, in other stacks: about −0.35 V from a cap of unknown dose, though +0.11 V without the gate's silicon overlayer (Caraveo-Frescas et al., Applied Physics Letters, 2012). No measured shift was compared for Th.", "limits": "There is no silicon channel, gate metal or fixed charge, and the layer was put at the interface by hand. The potentials have no explicit long-range electrostatics. PET-MAD's energies favour large dipoles more than r²SCAN's do, so it probably exaggerates differences between layers. The slab's free faces can set its gap. The melt's height is fixed by an assumed volume for each oxide, which the added thickness mostly repeats.", "note": "This is one small glass. Its step scatters from glass to glass by 0.6 to 1.2 V, depending on the layer, so only the mean of many is a prediction. A state's shares are of its weight inside VASP's PAW spheres, and another division would give other shares.", "zero_of_the_shifts": "The blank only adds HfO₂ to HfO₂, which should shift nothing, yet its vacuum step lies 0.26 ± 0.05 V from that of the stack with no layer, for an unknown cause. So the zero of these shifts is unsure by about that much, and those from the blank were mostly more negative than the measured ones.", "threshold_shift_of_all_cells_V": {"mean": -0.355, "standard_error": 0.073, "cells": 128, "mean_from_the_stack_with_no_layer": -0.09}, "r2SCAN": {"vacuum_step_hafnia_less_silica_eV": -2.522, "slab_gap_eV": 3.669, "highest_filled_state_shares": {"O": 0.95, "Si": 0.0, "Hf": 0.0, "Gd": 0.04, "Th": 0.0}, "lowest_empty_state_shares": {"O": 0.13, "Si": 0.0, "Hf": 0.87, "Gd": 0.0, "Th": 0.0}, "threshold_shift_V": 1.755, "largest_force_left_eV_per_angstrom": 0.133, "dopants": {"Gd": {"effective_coordination_number": 5.09, "oxygen_bond_angstrom": 2.284, "share_of_its_oxygens_on_Si": 0.77, "share_of_its_oxygens_on_Hf": 0.19}, "Th": {"effective_coordination_number": 5.23, "oxygen_bond_angstrom": 2.339, "share_of_its_oxygens_on_Si": 0.55, "share_of_its_oxygens_on_Hf": 0.36}}, "Si_O_Si_bridges": 37, "oxygens_on_one_Si": 22, "O_O_bonds": 0}, "structure_from_the_learned_potentials": {"cell_angstrom": [10.5, 10.5, 30.0], "elements": "O Si Si O O Si Si O O Si O O O O O O Si Si O O O O O Si O O O O O Si O O Si Si Si O O O O O Si O Si O O Si O Si O O O O O O Si Si Si O Si O Si O O O O O Si Si Si O O O O O Hf O O O O O Hf O Hf O Hf O O O O Hf O O O O O Hf O Hf Hf O Hf O O Hf Hf O O O O Hf O O Hf O O Hf Hf O Hf Hf O Hf Hf O O O Hf O O O O Hf O Hf O O Hf Hf O O O O O O O Gd Th O O Gd O O O Gd O O O Gd O O Th O O Gd Gd", "tags": "100010010110110111110011000011111010011100101100100110011100101100100111222212212121221211222221122221211212112212211212111111212112211222111111111111111111111111111", "positions_angstrom": [[1.476, 1.624, 13.335], [0.858, 0.258, 6.816], [0.683, 7.931, 6.468], [0.767, 7.976, 8.098], [6.37, 0.123, 12.302], [5.648, 7.048, 6.723], [1.409, 3.101, 6.881], [2.303, 7.783, 12.489], [6.904, 7.275, 5.67], [3.087, 2.067, 13.429], [9.94, 6.215, 11.533], [8.52, 2.298, 8.344], [5.874, 3.378, 11.887], [4.865, 1.368, 10.411], [2.857, 6.079, 8.188], [3.021, 0.316, 18.633], [0.357, 2.369, 12.394], [4.631, 2.944, 10.991], [8.675, 3.849, 10.994], [2.137, 8.761, 10.103], [10.346, 3.455, 6.623], [1.143, 9.414, 5.934], [3.33, 3.033, 14.675], [9.326, 5.294, 10.421], [4.306, 6.373, 6.067], [8.108, 4.556, 7.122], [7.948, 8.412, 7.755], [8.141, 2.042, 5.87], [7.97, 8.15, 15.519], [7.956, 2.849, 9.798], [10.282, 4.566, 9.305], [1.975, 4.877, 10.4], [3.158, 8.133, 11.17], [8.178, 8.204, 6.134], [5.415, 10.426, 10.972], [1.36, 10.481, 8.339], [1.685, 6.778, 5.94], [9.586, 1.39, 12.69], [6.456, 9.64, 9.81], [0.156, 3.841, 13.072], [8.206, 0.493, 6.424], [6.148, 6.028, 7.871], [8.788, 9.18, 14.509], [6.993, 0.261, 7.519], [10.252, 5.812, 14.826], [2.082, 10.101, 17.494], [1.627, 2.932, 8.468], [8.802, 3.104, 6.947], [10.09, 9.454, 10.081], [5.395, 8.51, 7.452], [6.852, 3.969, 9.373], [7.746, 1.557, 10.678], [3.834, 6.762, 10.525], [9.749, 0.4, 6.938], [2.838, 5.842, 6.594], [1.071, 3.702, 9.768], [6.354, 7.564, 15.515], [6.763, 5.992, 15.758], [6.639, 9.308, 8.187], [1.596, 1.596, 6.248], [10.164, 4.18, 14.61], [2.412, 4.269, 6.308], [4.322, 9.281, 11.304], [4.258, 4.111, 9.85], [9.667, 7.594, 5.945], [8.064, 9.692, 5.429], [3.318, 5.469, 9.697], [0.899, 9.18, 9.189], [7.376, 5.182, 8.439], [8.271, 6.077, 9.456], [5.758, 8.309, 14.236], [0.713, 2.536, 10.84], [4.575, 6.542, 22.76], [4.245, 8.291, 24.57], [3.096, 10.042, 24.144], [7.054, 4.792, 24.524], [4.567, 4.404, 17.006], [9.498, 8.295, 24.568], [7.097, 10.045, 22.565], [8.385, 7.262, 18.551], [0.433, 1.292, 23.038], [3.414, 1.309, 20.816], [5.69, 4.791, 23.046], [5.749, 6.541, 18.879], [3.1, 3.041, 24.142], [1.802, 4.797, 24.52], [0.598, 3.33, 15.636], [7.102, 6.536, 22.563], [2.881, 8.777, 17.131], [7.038, 9.862, 20.469], [4.573, 3.042, 22.751], [4.571, 10.044, 22.76], [9.824, 6.545, 22.755], [1.8, 1.292, 24.51], [9.497, 4.797, 24.571], [2.22, 10.188, 20.512], [0.358, 6.485, 18.99], [8.353, 6.542, 24.148], [5.688, 1.294, 23.049], [9.495, 1.288, 24.566], [8.351, 3.043, 24.153], [5.554, 9.909, 19.047], [1.847, 3.046, 22.558], [2.13, 3.007, 20.447], [4.547, 4.855, 19.039], [7.103, 3.042, 22.566], [0.685, 4.685, 20.887], [9.823, 3.046, 22.762], [0.76, 1.214, 20.761], [10.033, 1.268, 18.793], [9.817, 10.042, 22.75], [7.056, 8.292, 24.516], [9.919, 4.546, 19.205], [1.847, 10.039, 22.557], [1.852, 6.541, 22.558], [7.216, 3.255, 20.506], [7.161, 6.654, 20.349], [4.242, 1.296, 24.57], [4.418, 8.128, 18.407], [3.099, 6.541, 24.146], [8.694, 4.517, 17.58], [4.82, 1.368, 18.968], [2.006, 6.564, 20.3], [10.3, 9.286, 15.073], [3.158, 4.825, 20.591], [0.828, 3.042, 18.747], [0.438, 4.796, 23.043], [3.15, 8.406, 20.137], [1.804, 8.294, 24.515], [9.308, 1.373, 17.053], [0.719, 8.33, 20.899], [8.351, 10.041, 24.146], [7.053, 1.296, 24.525], [9.789, 8.381, 19.437], [5.914, 8.233, 20.96], [4.244, 4.788, 24.565], [0.437, 8.296, 23.04], [5.685, 8.293, 23.046], [8.427, 8.239, 20.876], [6.278, 1.325, 20.744], [5.886, 4.836, 20.863], [8.933, 2.635, 19.743], [8.755, 10.249, 19.398], [0.767, 9.849, 18.565], [8.96, 8.631, 12.985], [0.331, 7.29, 13.082], [5.595, 0.05, 14.75], [8.624, 3.61, 14.682], [8.4, 5.008, 20.451], [10.29, 1.084, 15.198], [5.591, 8.272, 16.755], [3.855, 0.667, 13.685], [8.042, 0.117, 14.595], [8.852, 6.362, 16.559], [3.221, 6.388, 18.626], [5.073, 1.474, 16.974], [1.685, 0.782, 16.471], [2.638, 2.985, 16.63], [3.458, 2.992, 18.853], [6.102, 3.169, 18.827], [6.508, 3.541, 16.38], [6.282, 2.233, 14.647], [3.339, 2.756, 11.984], [8.532, 10.104, 11.306], [7.533, 2.562, 12.851]]}, "structure_after_r2SCAN": {"cell_angstrom": [10.5, 10.5, 30.0], "elements": "O Si Si O O Si Si O O Si O O O O O O Si Si O O O O O Si O O O O O Si O O Si Si Si O O O O O Si O Si O O Si O Si O O O O O O Si Si Si O Si O Si O O O O O Si Si Si O O O O O Hf O O O O O Hf O Hf O Hf O O O O Hf O O O O O Hf O Hf Hf O Hf O O Hf Hf O O O O Hf O O Hf O O Hf Hf O Hf Hf O Hf Hf O O O Hf O O O O Hf O Hf O O Hf Hf O O O O O O O Gd Th O O Gd O O O Gd O O O Gd O O Th O O Gd Gd", "tags": "100010010110110111110011000011111010011100101100100110011100101100100111222212212121221211222221122221211212112212211212111111212112211222111111111111111111111111111", "positions_angstrom": [[1.454, 1.428, 13.198], [0.858, 0.258, 6.816], [0.683, 7.931, 6.468], [0.767, 7.976, 8.098], [6.329, 0.075, 12.264], [5.648, 7.048, 6.723], [1.409, 3.101, 6.881], [2.384, 7.757, 12.525], [6.904, 7.275, 5.67], [3.058, 1.893, 13.257], [9.979, 6.134, 11.564], [8.52, 2.298, 8.344], [5.782, 3.326, 11.831], [4.862, 1.319, 10.322], [2.857, 6.079, 8.188], [2.917, 0.02, 18.468], [0.32, 2.211, 12.311], [4.579, 2.888, 10.886], [8.662, 3.824, 10.986], [2.102, 8.718, 10.133], [10.346, 3.455, 6.623], [1.143, 9.414, 5.934], [3.325, 2.816, 14.531], [9.326, 5.272, 10.427], [4.306, 6.373, 6.067], [8.108, 4.556, 7.122], [7.948, 8.412, 7.755], [8.141, 2.042, 5.87], [7.879, 7.872, 15.422], [7.944, 2.835, 9.779], [10.274, 4.549, 9.303], [1.973, 4.82, 10.409], [3.164, 8.086, 11.157], [8.178, 8.204, 6.134], [5.392, 10.389, 10.919], [1.36, 10.481, 8.339], [1.685, 6.778, 5.94], [9.537, 1.258, 12.657], [6.458, 9.613, 9.801], [0.137, 3.667, 13.015], [8.206, 0.493, 6.424], [6.148, 6.028, 7.871], [8.707, 8.902, 14.429], [6.993, 0.261, 7.519], [10.386, 5.629, 14.796], [1.985, 9.783, 17.334], [1.627, 2.932, 8.468], [8.802, 3.104, 6.947], [10.084, 9.451, 10.06], [5.395, 8.51, 7.452], [6.852, 3.969, 9.373], [7.709, 1.541, 10.654], [3.819, 6.708, 10.524], [9.749, 0.4, 6.938], [2.838, 5.842, 6.594], [1.047, 3.666, 9.765], [6.255, 7.307, 15.376], [6.65, 5.73, 15.629], [6.639, 9.308, 8.187], [1.596, 1.596, 6.248], [10.18, 4.018, 14.543], [2.412, 4.269, 6.308], [4.327, 9.23, 11.229], [4.23, 4.066, 9.768], [9.667, 7.594, 5.945], [8.064, 9.692, 5.429], [3.296, 5.433, 9.674], [0.899, 9.18, 9.189], [7.376, 5.182, 8.439], [8.269, 6.066, 9.472], [5.712, 8.081, 14.092], [0.641, 2.447, 10.766], [4.48, 6.216, 22.562], [4.15, 7.966, 24.373], [3.001, 9.716, 23.947], [6.958, 4.466, 24.326], [4.46, 4.133, 16.905], [9.403, 7.969, 24.37], [7.001, 9.72, 22.367], [8.252, 6.967, 18.421], [0.337, 0.966, 22.84], [3.302, 0.971, 20.662], [5.594, 4.466, 22.848], [5.63, 6.221, 18.741], [3.004, 2.716, 23.944], [1.706, 4.472, 24.323], [0.542, 3.08, 15.554], [7.007, 6.21, 22.365], [2.766, 8.439, 17.002], [6.928, 9.545, 20.282], [4.477, 2.716, 22.554], [4.476, 9.719, 22.562], [9.728, 6.22, 22.557], [1.705, 0.966, 24.313], [9.402, 4.472, 24.373], [2.125, 9.87, 20.332], [0.228, 6.146, 18.823], [8.257, 6.217, 23.95], [5.592, 0.969, 22.852], [9.4, 0.962, 24.368], [8.255, 2.718, 23.955], [5.444, 9.591, 18.88], [1.752, 2.72, 22.36], [2.036, 2.678, 20.28], [4.427, 4.552, 18.911], [7.007, 2.717, 22.369], [0.568, 4.364, 20.724], [9.728, 2.72, 22.565], [0.658, 0.887, 20.599], [9.936, 0.949, 18.674], [9.722, 9.717, 22.552], [6.961, 7.966, 24.319], [9.814, 4.202, 19.071], [1.752, 9.714, 22.36], [1.756, 6.216, 22.36], [7.114, 2.942, 20.327], [7.068, 6.339, 20.168], [4.146, 0.971, 24.373], [4.316, 7.803, 18.248], [3.004, 6.216, 23.948], [8.546, 4.232, 17.497], [4.73, 1.05, 18.79], [1.88, 6.25, 20.11], [10.243, 8.957, 14.969], [3.019, 4.514, 20.421], [0.736, 2.712, 18.613], [0.343, 4.471, 22.846], [3.037, 8.089, 19.979], [1.708, 7.968, 24.317], [9.225, 1.137, 16.945], [0.608, 7.998, 20.717], [8.255, 9.716, 23.949], [6.958, 0.971, 24.328], [9.661, 8.074, 19.293], [5.82, 7.915, 20.778], [4.148, 4.462, 24.368], [0.341, 7.97, 22.842], [5.59, 7.968, 22.848], [8.321, 7.922, 20.724], [6.182, 1.001, 20.565], [5.775, 4.506, 20.694], [8.842, 2.319, 19.61], [8.654, 9.935, 19.251], [0.666, 9.547, 18.405], [8.874, 8.439, 12.889], [0.409, 7.231, 13.119], [5.559, -0.143, 14.568], [8.582, 3.64, 14.654], [8.278, 4.687, 20.281], [10.217, 0.831, 15.066], [5.477, 7.97, 16.629], [3.852, 0.503, 13.439], [8.009, -0.15, 14.566], [8.813, 6.06, 16.398], [3.109, 6.077, 18.476], [4.947, 1.175, 16.819], [1.628, 0.448, 16.282], [2.6, 2.685, 16.489], [3.396, 2.67, 18.75], [6.009, 2.849, 18.668], [6.444, 3.342, 16.282], [6.314, 2.02, 14.575], [3.265, 2.654, 11.842], [8.497, 10.022, 11.276], [7.5, 2.57, 12.766]]}, "run_times": ["melt and quench of 2 cells with the learned potential PET-MAD, 64 runs (165 atoms): 2,091 to 6,829 s each on 4 vCPUs (AMD EPYC, Intel Xeon).", "r²SCAN relaxation in VASP, 128 runs (165 atoms): 1,042 to 4,880 s each on 16 vCPUs (AMD EPYC, Intel Xeon).", "HSE06 single point in VASP, 4 runs (165 atoms): 1,781 to 2,546 s each on 16 vCPUs (AMD EPYC)."]}